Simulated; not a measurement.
{"material": "amorphous LaNbO₄ on Si", "family": "amorphous insulators on silicon, germanium and other cubic channels", "design": {"channel": "Si", "host": "Nb", "guest": "La", "share": 0.5, "nitrogen": 0}, "what": "one periodic stack of amorphous LaNbO₄ and Si(001), with two interfaces", "formula": "La18Nb18O88Si88", "method": "A stack is periodic, with two abrupt interfaces on Si(001), and has no native oxide, interlayer, hydrogen or fixed charge. The insulator has just enough extra anions to take the electrons of the faces' cut bonds. The insulator was melted and quenched between the faces by the learned potential PET-MAD, with every mass set to 25 u, under restraints that keep the channel whole, its back bonds free of anions, the anions apart and the film unpolarised. Then r²SCAN relaxed it for up to about eight steps at one k-point, with the channel's inner planes held, and lined up the two sides by the potentials at their atoms. The insulator's edges are medians over 6 cells of the glass alone, which PET-MAD quenched and r²SCAN relaxed. They are from PBE0 with 1/ε∞ of exact exchange, in one snapshot of PET-MAD's zero-point and 300 K vibrations. The channel's edges are HSE06's at r²SCAN's lattice, with the valence edge raised as spin–orbit coupling raises r²SCAN's. The code is our DFT code, but for the channel's lattice and spin–orbit shift and the glass's ε∞, which are VASP's.", "check_against_measurements": {"summary": "This method failed its check, against internal photoemission from one group on 12 channels and photoemission from seven groups on silicon. Between channels, a change in the insulator's conduction edge over the channel's valence edge was 0.68 eV off (root mean square), where 0.5 was allowed and predicting no change gives 0.70. A change of insulator was 0.69 eV off for electrons, against 0.64, and 0.87 for holes, against 0.92. Without silica, both were about twice as far off as predicting no change. Against internal photoemission, the conduction edges of insulators other than silica lay 0.5 eV too low on silicon, on average, and 0.5 eV too high on germanium. Barriers for holes were 0.7 eV too high on average, and Al₂O₃'s and HfO₂'s on silicon 0.9 to 2.3 eV too high. Nine of the alloy channels weren't compared, SiGe among them. The channel's gap, which the barrier for electrons subtracts, is unchecked, as are the density, the permittivity and the bonds.", "properties": {}}, "caveats": ["The potential feels no long-range field, and it sets where the ions near the interface end up, and so the interface's dipole. Melting eight pairs again in r²SCAN moved their mean barriers by up to 0.7 eV, and the standard errors leave that out.", "A stack has a gap if r²SCAN gives it over 0.3 eV at its one k-point. The others are averaged in, and the mean is unsound if they are the majority.", "By our own rule, a cell is partly crystallised if its cations' strongest Bragg peak is over half a perfect crystal's. Glassy ones have 0.15 to 0.4 of it, and some lie between.", "The hybrid's gaps of these glasses can miss those of real films by about 2 eV either way. Silica's is 9.9 eV against a measured 8.9 (Afanas'ev and Stesmans, 2000)."], "against_photoemission": "This very pair wasn't compared. In the check's AlLaO₃ on Si, the insulator's conduction edge over the channel's valence edge is within 0.1 eV of one group's measured value, and the barrier for holes is 0.36 eV above what follows from that group's gap of the insulator. In the check's LaLuO₃ on Si, the insulator's conduction edge over the channel's valence edge is 0.12 eV below one group's measured value, and the barrier for holes is 0.21 eV above what follows from that group's gap of the insulator. In the check's LaScO₃ on Si, the insulator's conduction edge over the channel's valence edge is 0.18 eV below one group's measured value, and the barrier for holes is within 0.1 eV of what follows from that group's gap of the insulator. This design may miss by another amount.", "this_stack": {"electron_barrier_ev": 1.21, "hole_barrier_ev": 3.038, "r2scan_gap_at_one_k_point_ev": 1.14}, "mean_of_all_stacks": {"electron_barrier_ev": 1.068, "hole_barrier_ev": 3.179, "percent_with_a_gap": 100.0}, "partly_crystallised": false, "strongest_bragg_peak_of_the_cations": 0.275, "mean_atom_of_the_channel_faces": {"bonds_to_insulator_anions": 2.0, "bonds_to_insulator_cations": 0.0, "bonds_along_the_face": 0.0, "share_with_under_four_bonds": 0.0}, "largest_force_left_ev_angstrom": 0.066, "quench_ps": 13.8, "structure_from_learned_potential": {"lattice_angstrom": [[10.88, 0.0, 0.0], [0.0, 10.88, 0.0], [0.0, 0.0, 32.037]], "sites_fractional": [["Si", 0.0159, 0.0025, 0.4258], ["Si", 0.2206, 0.2192, 0.4252], ["Si", 0.9783, 0.475, 0.4253], ["Si", 0.26, 0.7773, 0.4267], ["Si", 0.4763, 0.9809, 0.426], ["Si", 0.7648, 0.2721, 0.4289], ["Si", 0.5178, 0.5135, 0.4232], ["Si", 0.729, 0.7175, 0.4254], ["Si", 0.1213, 0.3688, 0.3835], ["Si", 0.3735, 0.1243, 0.383], ["Si", 0.1252, 0.8746, 0.3797], ["Si", 0.3689, 0.6258, 0.3858], ["Si", 0.6295, 0.3763, 0.3817], ["Si", 0.8679, 0.119, 0.3874], ["Si", 0.6211, 0.8686, 0.3847], ["Si", 0.8744, 0.6187, 0.3826], ["Si", 0.9939, 0.2438, 0.3413], ["Si", 0.2504, 0.0013, 0.3387], ["Si", 0.9981, 0.7473, 0.34], ["Si", 0.2483, 0.4984, 0.3418], ["Si", 0.5003, 0.2503, 0.3408], ["Si", 0.7468, 0.997, 0.3422], ["Si", 0.4953, 0.747, 0.3408], ["Si", 0.751, 0.4988, 0.3385], ["Si", 0.125, 0.125, 0.2971], ["Si", 0.375, 0.375, 0.2971], ["Si", 0.125, 0.625, 0.2971], ["Si", 0.375, 0.875, 0.2971], ["Si", 0.625, 0.125, 0.2971], ["Si", 0.875, 0.375, 0.2971], ["Si", 0.625, 0.625, 0.2971], ["Si", 0.875, 0.875, 0.2971], ["Si", 0.0, 0.0, 0.2547], ["Si", 0.25, 0.25, 0.2547], ["Si", 0.0, 0.5, 0.2547], ["Si", 0.25, 0.75, 0.2547], ["Si", 0.5, 0.0, 0.2547], ["Si", 0.75, 0.25, 0.2547], ["Si", 0.5, 0.5, 0.2547], ["Si", 0.75, 0.75, 0.2547], ["Si", 0.125, 0.375, 0.2122], ["Si", 0.375, 0.125, 0.2122], ["Si", 0.125, 0.875, 0.2122], ["Si", 0.375, 0.625, 0.2122], ["Si", 0.625, 0.375, 0.2122], ["Si", 0.875, 0.125, 0.2122], ["Si", 0.625, 0.875, 0.2122], ["Si", 0.875, 0.625, 0.2122], ["Si", 0.0, 0.25, 0.1698], ["Si", 0.25, 0.0, 0.1698], ["Si", 0.0, 0.75, 0.1698], ["Si", 0.25, 0.5, 0.1698], ["Si", 0.5, 0.25, 0.1698], ["Si", 0.75, 0.0, 0.1698], ["Si", 0.5, 0.75, 0.1698], ["Si", 0.75, 0.5, 0.1698], ["Si", 0.125, 0.125, 0.1273], ["Si", 0.375, 0.375, 0.1273], ["Si", 0.125, 0.625, 0.1273], ["Si", 0.375, 0.875, 0.1273], ["Si", 0.625, 0.125, 0.1273], ["Si", 0.875, 0.375, 0.1273], ["Si", 0.625, 0.625, 0.1273], ["Si", 0.875, 0.875, 0.1273], ["Si", 0.9998, 0.999, 0.0858], ["Si", 0.2512, 0.2509, 0.0823], ["Si", 0.9978, 0.5032, 0.0848], ["Si", 0.2554, 0.7456, 0.0861], ["Si", 0.4984, 0.0045, 0.0833], ["Si", 0.7421, 0.2566, 0.0873], ["Si", 0.5008, 0.5009, 0.0827], ["Si", 0.7507, 0.7504, 0.0816], ["Si", 0.125, 0.3837, 0.0421], ["Si", 0.3756, 0.1272, 0.0368], ["Si", 0.1292, 0.8705, 0.0463], ["Si", 0.3795, 0.6293, 0.0396], ["Si", 0.629, 0.3773, 0.0399], ["Si", 0.868, 0.1308, 0.0492], ["Si", 0.6271, 0.885, 0.0397], ["Si", 0.8794, 0.623, 0.0377], ["Si", 0.9799, 0.262, 0.0078], ["Si", 0.262, 0.9719, 0.0007], ["Si", 0.0297, 0.7378, 0.9997], ["Si", 0.2298, 0.5263, 0.9985], ["Si", 0.5263, 0.2356, 0.9957], ["Si", 0.7402, 0.0373, 0.9999], ["Si", 0.4853, 0.7782, 0.9976], ["Si", 0.7807, 0.4687, 0.995], ["O", 0.3281, 0.5769, 0.7967], ["O", 0.9798, 0.9182, 0.6694], ["O", 0.6796, 0.6956, 0.5642], ["O", 0.1521, 0.5914, 0.5413], ["La", 0.5352, 0.6209, 0.8151], ["Nb", 0.0189, 0.5717, 0.7605], ["O", 0.0781, 0.8684, 0.5517], ["O", 0.1634, 0.999, 0.615], ["O", 0.3842, 0.6051, 0.5988], ["O", 0.2496, 0.2248, 0.6545], ["O", 0.0836, 0.3586, 0.599], ["Nb", 0.9654, 0.1423, 0.7647], ["O", 0.059, 0.2832, 0.7796], ["La", 0.579, 0.8013, 0.5055], ["La", 0.9869, 0.8744, 0.8255], ["O", 0.4944, 0.2246, 0.6123], ["O", 0.7104, 0.2461, 0.4757], ["O", 0.4332, 0.9604, 0.8881], ["O", 0.1515, 0.7391, 0.8508], ["O", 0.367, 0.8691, 0.9832], ["Nb", 0.4597, 0.1944, 0.6727], ["O", 0.8933, 0.3936, 0.8688], ["O", 0.1333, 0.4878, 0.7306], ["O", 0.9083, 0.6747, 0.8908], ["O", 0.2571, 0.2545, 0.4731], ["La", 0.4615, 0.2566, 0.4985], ["O", 0.7395, 0.3116, 0.6007], ["Nb", 0.9995, 0.0268, 0.9383], ["La", 0.1919, 0.0038, 0.5131], ["La", 0.9058, 0.6198, 0.6653], ["La", 0.1066, 0.3713, 0.5229], ["O", 0.1244, 0.1059, 0.4381], ["O", 0.9739, 0.8194, 0.9621], ["O", 0.03, 0.7249, 0.7298], ["O", 0.5128, 0.8377, 0.8152], ["O", 0.9967, 0.9411, 0.4713], ["O", 0.2613, 0.2182, 0.9056], ["Nb", 0.0385, 0.8717, 0.6126], ["Nb", 0.0877, 0.9067, 0.7237], ["La", 0.0725, 0.2738, 0.8548], ["O", 0.2236, 0.4373, 0.876], ["O", 0.5594, 0.7342, 0.6369], ["O", 0.6992, 0.8928, 0.8755], ["Nb", 0.4884, 0.2413, 0.8188], ["O", 0.8747, 0.523, 0.6017], ["La", 0.7709, 0.0052, 0.693], ["O", 0.1595, 0.8995, 0.7772], ["O", 0.9503, 0.1509, 0.9054], ["O", 0.7317, 0.5111, 0.9495], ["O", 0.0417, 0.1548, 0.9796], ["O", 0.6019, 0.1557, 0.863], ["O", 0.4378, 0.0071, 0.639], ["O", 0.781, 0.7632, 0.4704], ["O", 0.185, 0.9872, 0.9571], ["Nb", 0.7332, 0.2765, 0.5386], ["O", 0.3655, 0.6515, 0.8764], ["O", 0.1171, 0.7354, 0.6302], ["O", 0.688, 0.9903, 0.6221], ["Nb", 0.5614, 0.9712, 0.8524], ["O", 0.8217, 0.1958, 0.74], ["O", 0.2369, 0.8903, 0.6969], ["O", 0.1828, 0.7604, 0.4692], ["O", 0.9223, 0.9595, 0.7536], ["O", 0.3782, 0.1163, 0.7191], ["Nb", 0.6029, 0.7143, 0.701], ["O", 0.903, 0.3044, 0.5416], ["La", 0.2659, 0.8431, 0.9057], ["Nb", 0.693, 0.8216, 0.6081], ["Nb", 0.9074, 0.3562, 0.6145], ["La", 0.6911, 0.3793, 0.7192], ["O", 0.6395, 0.1348, 0.5479], ["O", 0.8931, 0.6775, 0.8048], ["O", 0.3312, 0.4097, 0.5374], ["O", 0.9715, 0.1721, 0.6298], ["O", 0.5575, 0.7399, 0.956], ["O", 0.8802, 0.3551, 0.9839], ["Nb", 0.237, 0.5898, 0.8441], ["Nb", 0.8785, 0.5656, 0.8499], ["O", 0.62, 0.4017, 0.5363], ["O", 0.5233, 0.0324, 0.4701], ["O", 0.6169, 0.8756, 0.7254], ["O", 0.4154, 0.6774, 0.512], ["O", 0.1504, 0.1712, 0.5534], ["O", 0.6159, 0.6089, 0.7479], ["La", 0.9955, 0.7298, 0.5011], ["O", 0.6236, 0.1746, 0.6882], ["O", 0.4498, 0.349, 0.6955], ["O", 0.3262, 0.263, 0.8039], ["O", 0.3876, 0.0698, 0.5486], ["O", 0.5529, 0.8888, 0.57], ["O", 0.466, 0.4262, 0.4589], ["O", 0.0565, 0.5184, 0.8194], ["O", 0.0662, 0.9412, 0.8916], ["La", 0.4037, 0.9253, 0.7504], ["O", 0.4312, 0.7394, 0.7037], ["O", 0.2876, 0.4542, 0.9585], ["O", 0.6838, 0.5508, 0.671], ["O", 0.821, 0.9936, 0.9589], ["O", 0.4892, 0.2983, 0.9508], ["O", 0.6362, 0.1362, 0.9826], ["La", 0.6098, 0.5182, 0.6017], ["O", 0.8946, 0.3904, 0.6699], ["Nb", 0.3206, 0.5769, 0.546], ["La", 0.697, 0.3447, 0.8986], ["La", 0.7582, 0.7674, 0.9345], ["O", 0.7056, 0.5414, 0.8556], ["O", 0.3698, 0.8775, 0.4408], ["La", 0.2349, 0.289, 0.7329], ["O", 0.8741, 0.8133, 0.5987], ["O", 0.7572, 0.7835, 0.6687], ["O", 0.6147, 0.6228, 0.4406], ["O", 0.9701, 0.0962, 0.8215], ["O", 0.8757, 0.5133, 0.7398], ["O", 0.4771, 0.3661, 0.8697], ["O", 0.5831, 0.3444, 0.7876], ["La", 0.3464, 0.8025, 0.6394], ["Nb", 0.1349, 0.1804, 0.614], ["O", 0.0266, 0.5259, 0.4697], ["Nb", 0.3471, 0.3534, 0.9126], ["Nb", 0.5115, 0.0622, 0.588], ["O", 0.8785, 0.3676, 0.4377], ["O", 0.5004, 0.0717, 0.8001], ["O", 0.1352, 0.6373, 0.982], ["O", 0.0955, 0.0983, 0.7257]]}, "structure_after_r2scan": {"lattice_angstrom": [[10.88, 0.0, 0.0], [0.0, 10.88, 0.0], [0.0, 0.0, 32.037]], "sites_fractional": [["Si", 0.0157, 0.003, 0.4244], ["Si", 0.2224, 0.2188, 0.4242], ["Si", 0.9793, 0.4767, 0.4245], ["Si", 0.2615, 0.7792, 0.4258], ["Si", 0.4769, 0.9829, 0.4246], ["Si", 0.7654, 0.2754, 0.4281], ["Si", 0.5179, 0.5147, 0.4219], ["Si", 0.73, 0.7172, 0.4243], ["Si", 0.1227, 0.3702, 0.3833], ["Si", 0.3744, 0.1254, 0.3819], ["Si", 0.1253, 0.8749, 0.3791], ["Si", 0.3688, 0.6269, 0.3855], ["Si", 0.6299, 0.3775, 0.3811], ["Si", 0.8667, 0.1202, 0.3876], ["Si", 0.6222, 0.8692, 0.3844], ["Si", 0.8757, 0.6199, 0.3819], ["Si", 0.9943, 0.2442, 0.3413], ["Si", 0.2503, 0.0013, 0.3382], ["Si", 0.9989, 0.748, 0.3393], ["Si", 0.249, 0.4991, 0.3413], ["Si", 0.5015, 0.2514, 0.34], ["Si", 0.7473, 0.9976, 0.3417], ["Si", 0.4958, 0.7474, 0.3405], ["Si", 0.7517, 0.4992, 0.338], ["Si", 0.125, 0.125, 0.2971], ["Si", 0.375, 0.375, 0.2971], ["Si", 0.125, 0.625, 0.2971], ["Si", 0.375, 0.875, 0.2971], ["Si", 0.625, 0.125, 0.2971], ["Si", 0.875, 0.375, 0.2971], ["Si", 0.625, 0.625, 0.2971], ["Si", 0.875, 0.875, 0.2971], ["Si", 0.0, 0.0, 0.2547], ["Si", 0.25, 0.25, 0.2547], ["Si", 0.0, 0.5, 0.2547], ["Si", 0.25, 0.75, 0.2547], ["Si", 0.5, 0.0, 0.2547], ["Si", 0.75, 0.25, 0.2547], ["Si", 0.5, 0.5, 0.2547], ["Si", 0.75, 0.75, 0.2547], ["Si", 0.125, 0.375, 0.2122], ["Si", 0.375, 0.125, 0.2122], ["Si", 0.125, 0.875, 0.2122], ["Si", 0.375, 0.625, 0.2122], ["Si", 0.625, 0.375, 0.2122], ["Si", 0.875, 0.125, 0.2122], ["Si", 0.625, 0.875, 0.2122], ["Si", 0.875, 0.625, 0.2122], ["Si", 0.0, 0.25, 0.1698], ["Si", 0.25, 0.0, 0.1698], ["Si", 0.0, 0.75, 0.1698], ["Si", 0.25, 0.5, 0.1698], ["Si", 0.5, 0.25, 0.1698], ["Si", 0.75, 0.0, 0.1698], ["Si", 0.5, 0.75, 0.1698], ["Si", 0.75, 0.5, 0.1698], ["Si", 0.125, 0.125, 0.1273], ["Si", 0.375, 0.375, 0.1273], ["Si", 0.125, 0.625, 0.1273], ["Si", 0.375, 0.875, 0.1273], ["Si", 0.625, 0.125, 0.1273], ["Si", 0.875, 0.375, 0.1273], ["Si", 0.625, 0.625, 0.1273], ["Si", 0.875, 0.875, 0.1273], ["Si", 0.0004, 0.9983, 0.086], ["Si", 0.2519, 0.2508, 0.0824], ["Si", 0.9988, 0.502, 0.0848], ["Si", 0.2555, 0.7454, 0.086], ["Si", 0.4989, 0.0047, 0.0834], ["Si", 0.7426, 0.2558, 0.0873], ["Si", 0.5013, 0.5004, 0.0829], ["Si", 0.7514, 0.75, 0.0818], ["Si", 0.1265, 0.3832, 0.042], ["Si", 0.3763, 0.1273, 0.0365], ["Si", 0.1289, 0.8706, 0.0461], ["Si", 0.3807, 0.6291, 0.0397], ["Si", 0.6294, 0.3772, 0.0398], ["Si", 0.8701, 0.1302, 0.0493], ["Si", 0.6293, 0.8858, 0.0401], ["Si", 0.8798, 0.6223, 0.0378], ["Si", 0.9813, 0.2619, 0.0079], ["Si", 0.2639, 0.9703, 0.0011], ["Si", 0.0308, 0.7365, 0.9997], ["Si", 0.2313, 0.5267, 0.9987], ["Si", 0.5286, 0.235, 0.9958], ["Si", 0.7419, 0.0381, 0.0003], ["Si", 0.4874, 0.7779, 0.9982], ["Si", 0.7819, 0.4673, 0.9953], ["O", 0.3269, 0.5785, 0.7958], ["O", 0.9851, 0.9165, 0.6693], ["O", 0.6824, 0.693, 0.5649], ["O", 0.153, 0.5905, 0.5401], ["La", 0.5349, 0.6222, 0.8139], ["Nb", 0.0243, 0.5701, 0.7597], ["O", 0.0863, 0.87, 0.5508], ["O", 0.1689, 0.9993, 0.6151], ["O", 0.383, 0.6074, 0.5985], ["O", 0.2559, 0.2257, 0.6534], ["O", 0.0944, 0.3575, 0.5972], ["Nb", 0.9701, 0.1407, 0.7644], ["O", 0.0662, 0.2801, 0.7802], ["La", 0.5815, 0.8007, 0.5038], ["La", 0.9871, 0.8742, 0.8262], ["O", 0.4985, 0.2271, 0.6115], ["O", 0.7101, 0.2507, 0.475], ["O", 0.4334, 0.9576, 0.8858], ["O", 0.1525, 0.7393, 0.8511], ["O", 0.3687, 0.868, 0.9832], ["Nb", 0.466, 0.1978, 0.6716], ["O", 0.8944, 0.3942, 0.8676], ["O", 0.1362, 0.4849, 0.7295], ["O", 0.9064, 0.6754, 0.8897], ["O", 0.2595, 0.249, 0.4726], ["La", 0.4676, 0.2568, 0.4969], ["O", 0.7436, 0.3261, 0.5995], ["Nb", 0.0015, 0.0274, 0.9388], ["La", 0.1975, 0.0047, 0.5102], ["La", 0.9125, 0.6212, 0.6643], ["La", 0.1118, 0.3706, 0.5216], ["O", 0.1252, 0.1058, 0.4361], ["O", 0.973, 0.8159, 0.9618], ["O", 0.0362, 0.7234, 0.7286], ["O", 0.5167, 0.8369, 0.8135], ["O", 0.9972, 0.9414, 0.47], ["O", 0.2624, 0.2186, 0.9053], ["Nb", 0.0436, 0.8739, 0.6112], ["Nb", 0.0908, 0.9043, 0.7236], ["La", 0.0735, 0.2739, 0.8545], ["O", 0.2258, 0.4372, 0.8756], ["O", 0.5616, 0.7371, 0.6363], ["O", 0.7015, 0.8917, 0.8742], ["Nb", 0.4948, 0.2422, 0.8182], ["O", 0.9033, 0.5282, 0.6002], ["La", 0.7776, 0.0064, 0.692], ["O", 0.1585, 0.9006, 0.7777], ["O", 0.9511, 0.1489, 0.9053], ["O", 0.7324, 0.5085, 0.9495], ["O", 0.0458, 0.1575, 0.979], ["O", 0.6045, 0.1556, 0.8628], ["O", 0.4439, 0.0071, 0.6379], ["O", 0.782, 0.7613, 0.4698], ["O", 0.187, 0.986, 0.9574], ["Nb", 0.736, 0.2851, 0.5384], ["O", 0.3679, 0.6505, 0.8755], ["O", 0.1217, 0.7372, 0.6286], ["O", 0.6924, 0.9925, 0.6213], ["Nb", 0.5645, 0.9718, 0.8513], ["O", 0.829, 0.1981, 0.7392], ["O", 0.2419, 0.8904, 0.6979], ["O", 0.1861, 0.7626, 0.4687], ["O", 0.9243, 0.9597, 0.7529], ["O", 0.3858, 0.1176, 0.7178], ["Nb", 0.6075, 0.7148, 0.6998], ["O", 0.907, 0.3094, 0.5407], ["La", 0.2671, 0.8414, 0.9061], ["Nb", 0.6978, 0.8228, 0.6071], ["Nb", 0.9161, 0.3606, 0.6127], ["La", 0.6969, 0.3809, 0.7185], ["O", 0.6431, 0.143, 0.5478], ["O", 0.8955, 0.6775, 0.8037], ["O", 0.335, 0.411, 0.5365], ["O", 0.9772, 0.1756, 0.6283], ["O", 0.559, 0.7384, 0.9565], ["O", 0.8815, 0.3544, 0.9839], ["Nb", 0.2379, 0.59, 0.8436], ["Nb", 0.8785, 0.5663, 0.8487], ["O", 0.6203, 0.4084, 0.5353], ["O", 0.5231, 0.0359, 0.4687], ["O", 0.6227, 0.8769, 0.7238], ["O", 0.4155, 0.679, 0.5115], ["O", 0.1527, 0.1675, 0.5519], ["O", 0.6198, 0.6109, 0.747], ["La", 0.9978, 0.7311, 0.5006], ["O", 0.6307, 0.1781, 0.6866], ["O", 0.4553, 0.3523, 0.6942], ["O", 0.3338, 0.2618, 0.8023], ["O", 0.3937, 0.068, 0.5478], ["O", 0.5628, 0.8919, 0.5679], ["O", 0.4645, 0.4268, 0.4573], ["O", 0.0598, 0.5194, 0.8188], ["O", 0.0682, 0.9415, 0.8921], ["La", 0.4126, 0.9263, 0.7495], ["O", 0.436, 0.7383, 0.7035], ["O", 0.2885, 0.4558, 0.9582], ["O", 0.6847, 0.552, 0.6697], ["O", 0.8223, 0.9929, 0.9592], ["O", 0.4903, 0.2975, 0.9508], ["O", 0.639, 0.1369, 0.9822], ["La", 0.6011, 0.5206, 0.6016], ["O", 0.898, 0.3942, 0.6681], ["Nb", 0.3209, 0.5778, 0.5453], ["La", 0.6973, 0.3469, 0.8983], ["La", 0.7585, 0.7691, 0.9344], ["O", 0.7054, 0.5419, 0.8539], ["O", 0.3701, 0.8806, 0.4399], ["La", 0.2393, 0.2875, 0.7319], ["O", 0.8772, 0.822, 0.5964], ["O", 0.7622, 0.7828, 0.667], ["O", 0.6154, 0.6233, 0.4396], ["O", 0.9706, 0.0958, 0.8214], ["O", 0.8811, 0.5121, 0.7389], ["O", 0.4784, 0.3649, 0.8692], ["O", 0.5906, 0.3435, 0.7868], ["La", 0.3473, 0.8044, 0.6396], ["Nb", 0.141, 0.1818, 0.6127], ["O", 0.0268, 0.5276, 0.4691], ["Nb", 0.3488, 0.3532, 0.9125], ["Nb", 0.5174, 0.0639, 0.5872], ["O", 0.8796, 0.3698, 0.4371], ["O", 0.508, 0.0716, 0.7992], ["O", 0.1373, 0.6377, 0.9815], ["O", 0.0999, 0.0978, 0.7252]]}, "definitions": "The barrier for holes is the channel's valence edge less the insulator's, and that for electrons is the insulator's conduction edge less the channel's. By our own rule, the glass's valence edge passes over one filled level for every 20 anions, which in oxides usually puts it 0.2 to 0.7 eV under the highest, and with nitrogen can put it further. Its conduction edge passes over up to as many empty levels that are spread over fewer than ten atoms.", "run_times": ["r²SCAN and HSE06 on the channel's crystal in our DFT code (8 atoms): 26 s on 16 vCPUs (Intel Xeon).", "melt, quench and vibrations of the glass with PET-MAD, 6 runs (96 atoms): 1,830 to 2,358 s each on 4 vCPUs (AMD EPYC).", "r²SCAN relaxation of the glass in our DFT code, 6 runs (96 atoms): 200 to 916 s each on 16 vCPUs (AMD EPYC).", "levels of the glass in our DFT code, once with HSE06 and twice with dielectric-dependent PBE0, 6 runs (96 atoms): 263 to 400 s each on 16 vCPUs (AMD EPYC, Intel Xeon).", "melt and quench of the insulator on the channel with PET-MAD, 10 runs (212 atoms): 579 to 1,297 s each on 16 vCPUs (AMD EPYC, Intel Xeon).", "r²SCAN relaxation of the stack in our DFT code, 10 runs (212 atoms): 162 to 468 s each on 16 vCPUs (AMD EPYC, Intel Xeon)."]}